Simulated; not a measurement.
{"formula": "VCrRhPt", "space_group": "I-4m2", "property": "plasma frequency and Fermi velocity", "method": {"name": "r²SCAN", "program": "The DFT code and BoltzTraP2 26.3.1", "known_error": "In our tests on 28 metals, its plasma frequencies missed the measured ones by 13% in the median and were mostly too high, most of all in the magnets Fe and FeSn, at 1.7 and 2.6 times the measured."}, "notes": ["BoltzTraP2 interpolated the bands from 440 irreducible k-points. The sums over the Fermi surface are at 300 K, without spin–orbit coupling. The plasma frequency is Drude's, unscreened. All electrons are taken to have one mean free path λ, which isn't calculated. Correlations that make electrons heavier are left out.", "These are the figures of the magnetic order that is given, and can change much with that order.", "The remaining notes are on the crystal's structure and ground state.", "r²SCAN puts the magnetic metals Cr, Fe and Co too low in energy beside many of their compounds, so one that has been made can seem unstable, most of all where that element is among its competing phases.", "r²SCAN can give a metal moments that are too large, or that the real one lacks, and can choose the wrong order."], "structure": {"cell": {"a": 3.856, "c": 7.487}, "sites": [["V", "2a", 0, 0, 0], ["Cr", "2b", 0, 0, 0.5], ["Rh", "2c", 0, 0.5, 0.25], ["Pt", "2d", 0, 0.5, 0.75]], "relaxed_in": "r²SCAN", "starting_structure": "a calculated one from the Alexandria database"}, "values": {"plasma_frequency_eV": 4.47, "rms_fermi_velocity_1e5_m_per_s": 3.79, "resistivity_times_mean_free_path_1e-16_ohm_m2": 10.7, "lowest_plasma_frequency_eV": 4.02, "highest_plasma_frequency_eV": 4.67, "resistivity_times_mean_free_path_along_best_axis_1e-16_ohm_m2": 9.68, "resistivity_times_mean_free_path_along_worst_axis_1e-16_ohm_m2": 13.3}, "ground_state": {"method": "r²SCAN", "program": "dft", "energy_above_hull_meV_per_atom": 37, "magnetic_order": "antiferromagnetic"}, "notes_on_the_results": {"notes": ["The plasma frequency is 4.67 eV in the ab plane and 4.02 along c, with a root mean square of 4.47. On their own k-mesh, these sums have 0.74 states per eV and atom at the Fermi level.", "The resistivity times λ is 9.68 × 10⁻¹⁶ Ω m² in the ab plane and 13.3 along c, with a harmonic mean of 10.7."]}, "run_times": {"this_property": ["r²SCAN single point with band energies, 5 runs (8 atoms, 810 k-points, spin-polarised): from 17 s (bands at 75 k-points) to 38 s (bands at 320 k-points) on 16 vCPUs (AMD EPYC), summing to 2.5 min.", "BoltzTraP2, band interpolation and Boltzmann transport, 3 runs (8 atoms, 16 bands): from 9 s (75 irreducible k-points) to 12 s (440 irreducible k-points) on 4 vCPUs (AMD EPYC), summing to 32 s.", "Together these used 41 vCPU-minutes."]}}